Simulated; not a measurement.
{"formula": "Ag5ZnGa2", "space_group": "Pbam", "property": "plasma frequency and Fermi velocity", "method": {"name": "r²SCAN", "program": "The DFT code and BoltzTraP2 26.3.1", "known_error": "In our tests on 28 metals, its plasma frequencies missed the measured ones by 13% in the median and were mostly too high, most of all in the magnets Fe and FeSn, at 1.7 and 2.6 times the measured."}, "notes": ["BoltzTraP2 interpolated the bands from 6335 irreducible k-points. The sums over the Fermi surface are at 300 K, without spin–orbit coupling. The plasma frequency is Drude's, unscreened. All electrons are taken to have one mean free path λ, which isn't calculated. Correlations that make electrons heavier are left out."], "structure": {"cell": {"a": 5.719, "b": 11.349, "c": 4.081}, "sites": [["Ag", "2a", 0, 0, 0], ["Ag", "4g", 0.0176, 0.2554, 0], ["Ag", "4h", 0.233, 0.6181, 0.5], ["Zn", "2c", 0, 0.5, 0], ["Ga", "4h", 0.2367, 0.8718, 0.5]], "relaxed_in": "r²SCAN", "starting_structure": "a calculated one from the Alexandria database"}, "values": {"plasma_frequency_eV": 7.68, "rms_fermi_velocity_1e5_m_per_s": 11.4, "resistivity_times_mean_free_path_1e-16_ohm_m2": 9.8, "lowest_plasma_frequency_eV": 7.59, "highest_plasma_frequency_eV": 7.79, "resistivity_times_mean_free_path_along_best_axis_1e-16_ohm_m2": 9.39, "resistivity_times_mean_free_path_along_worst_axis_1e-16_ohm_m2": 10.1}, "ground_state": {"method": "r²SCAN", "program": "dft", "energy_above_hull_meV_per_atom": 51, "magnetic_order": "none"}, "notes_on_the_results": {"notes": ["The plasma frequency is 7.79 eV along a, 7.67 along c and 7.59 along b, with a root mean square of 7.68. On their own k-mesh, these sums have 0.29 states per eV and atom at the Fermi level.", "The resistivity times λ is 9.39 × 10⁻¹⁶ Ω m² along a, 9.90 along c and 10.1 along b, with a harmonic mean of 9.80."]}, "run_times": {"this_property": ["r²SCAN single point with band energies, 24 runs (16 atoms, 180 k-points): from 16 s (bands at 64 k-points) to 73 s (bands at 320 k-points) on 16 vCPUs, summing to 18 min.", "BoltzTraP2, band interpolation and Boltzmann transport, 5 runs (16 atoms): from 14 s (10 bands, 64 irreducible k-points) to 51 s (9 bands, 2,376 irreducible k-points) on 4 vCPUs (AMD EPYC), summing to 2.0 min.", "BoltzTraP2, band interpolation and Boltzmann transport (16 atoms, 10 bands, 6,335 irreducible k-points): 2.4 min on 32 vCPUs (Intel Xeon).", "Together these used 6.1 vCPU-hours."]}}